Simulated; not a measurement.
{"formula": "Am5S6", "space_group": "C2/m", "property": "band gap", "method": {"name": "HSE06, without phonons or spin–orbit coupling", "program": "dft"}, "notes": ["HSE06 exaggerates a metal's splitting of the spins, and can make a half-metal of one that really has no such gap, or no moments.", "The calculation keeps the crystal's symmetry, so it could miss a gap that needs orbitals or charges to order, or atoms to pair.", "The remaining notes are on the crystal's structure and ground state.", "Nearly all the compounds of Am from which the hull is built are copies of like elements' compounds, so a missing competing phase is likelier than usual.", "A partly filled 5f shell has several states in r²SCAN, and a calculation can end in one that is up to 0.1 eV per atom above the lowest, with another gap and another ranking of the magnetic orders. In our tests, r²SCAN's volumes for metals with moments on americium ran from 4 to 15% too large. In our tests against measurement, r²SCAN bound trivalent americium too weakly, by about 0.8 eV for each Am atom, and tetravalent by 0.4. So it can make americium divalent where it really isn't.", "The ground state's moments on americium are the spins alone, without the orbital moments that spin–orbit coupling brings. In trivalent americium, the usual kind, the orbital moment cancels the spin, so americium may really have no moment.", "DFT can miss strong correlation in the 5f bands of americium, so the real states at the Fermi level may be quite different.", "r²SCAN+rVV10 can give a metal moments that are too large, or that the real one lacks, and can choose the wrong order."], "caution": "Some of these results are doubtful; see the notes after them.", "values": {"band_gap_eV": 0.0, "gap_of_one_spin_eV": 3.58}, "structure": {"cell": {"a": 7.024, "b": 12.129, "c": 6.982, "beta": 109.32}, "sites": [["Am", "2a", 0, 0, 0], ["Am", "4g", 0, 0.3385, 0], ["Am", "4h", 0, 0.168, 0.5], ["S", "4i", 0.2394, 0, 0.7534], ["S", "8j", 0.2412, 0.1727, 0.2435]], "relaxed_in": "r²SCAN+rVV10", "starting_structure": "a guess, made by putting other elements into another crystal's structure, with its cell estimated from like compounds, by learned potentials and a fit to DFT's volumes"}, "ground_state": {"method": "r²SCAN+rVV10", "program": "dft", "energy_above_hull_meV_per_atom": 28, "band_gap_eV": 0.0, "band_gap_with_spin_orbit_eV": 0.0, "magnetic_order": "ferromagnetic"}, "notes_on_the_results": {"notes": ["It is a half-metal in HSE06: the minority spin has a gap of 3.58 eV, with the Fermi level about 2.6 eV above the gap's lower edge.", "In r²SCAN+rVV10 it is a half-metal too."], "on_the_method": {"known_error": "In our tests HSE06 and r²SCAN disagreed on which magnets are half-metals, as on Co₂MnSi and Co₂FeSi, and we have no test of one spin's gap against measurement."}}, "run_times": {"this_property": ["HSE06 single point with band energies (11 atoms, 4×4×4 k-mesh, bands at 7 k-points, spin-polarised): 18 min on 16 vCPUs (AMD EPYC).", "HSE06 single point with band energies (11 atoms, 4×4×4 k-mesh, bands at 7 k-points, spin-polarised): 8.1 min on 32 vCPUs (AMD EPYC).", "PBEsol+U single point, 3 runs (11 atoms, 12 k-points, spin-polarised): 6 to 7 s each on 4 vCPUs (AMD EPYC), summing to 19 s.", "PBEsol+U search for the lowest filling of the orbitals (11 atoms, 12 k-points, spin-polarised, light settings): 1.8 min on 4 vCPUs (AMD EPYC).", "Together these used 9.3 vCPU-hours."]}}